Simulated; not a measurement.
{"formula": "KAuCl4", "space_group": "P2_1/c", "property": "Seebeck coefficient against doping and temperature", "of": {"carriers": "electrons"}, "method": {"name": "Boltzmann equation at a constant relaxation time, on r²SCAN's bands with spin–orbit coupling and without rVV10", "program": "The DFT code and BoltzTraP2 26.3.1", "known_error": "In our only tests with gaps over 1 eV in r²SCAN, on three oxides and TiCoSb, whose gaps reach 2.2 eV, it fell short of all 14 measured coefficients, typically by a third. Our checks add no k-points between the lines that a note describes, so a value can occasionally be off by several times what they show, above all where many bands cross near an edge, as in a supercell."}, "notes": ["Each mass is that of one parabolic band with as many electrons and the same conductivity or Seebeck coefficient.", "The values without an axis are for grains of all orientations side by side. In so low a symmetry the axes are the conductivity's principal ones, which are found anew at each doping and temperature.", "While one sign of carrier conducts, the coefficient depends on how the relaxation time changes with energy, and not on its length. The second set of values has scattering in proportion to the density of states, which in doped crystals missed measurements by more, nearly always falling short, and sometimes had the wrong sign.", "The highest power factor is sought among the dopings of 10¹⁷ to 10²¹ per cm³ that give the coefficient the carriers' own sign, and leave the Fermi level within 0.5 eV of the gap.", "Doping only moves the Fermi level in the static crystal's bands, which is crude at 10²¹ per cm³. Phonon drag and polarons are left out, and whether the crystal can be so doped or so heated isn't calculated.", "The remaining notes are on the crystal's structure and ground state.", "In our tests on compounds of Rh, Ir, Pd, Pt or Au with oxygen or a halogen, the gap in r²SCAN+rVV10 was typically 30 to 50% narrower than HSE06's, which may itself be too wide."], "structure": {"cell": {"a": 8.537, "b": 6.308, "c": 12.076, "beta": 96.08}, "sites": [["K", "4e", 0.2085, 0.0504, 0.6816], ["Au", "2a", 0, 0, 0], ["Au", "2b", 0.5, 0, 0], ["Cl", "4e", 0.0995, 0.5494, 0.6831], ["Cl", "4e", 0.1334, 0.7035, 0.9512], ["Cl", "4e", 0.3275, 0.2415, 0.4287], ["Cl", "4e", 0.4921, 0.6587, 0.3281]], "relaxed_in": "r²SCAN+rVV10", "starting_structure": "a measured one from the Crystallography Open Database"}, "values": {"net_doping_per_cm3": [1e+18, 1e+19, 1e+20, 1e+21], "seebeck_coefficient_microvolt_per_K": {"300 K": [-540, -347, -184, -55], "600 K": [-660, -462, -270, -95], "900 K": [-705, -507, -310, -120]}, "seebeck_coefficient_with_scattering_by_density_of_states_microvolt_per_K": {"300 K": [-435, -240, -75, -19], "600 K": [-561, -364, -178, -56], "900 K": [-633, -435, -243, -85]}, "seebeck_coefficient_by_axis_microvolt_per_K": {"best conducting": {"300 K": [-538, -345, -183, -64], "600 K": [-665, -468, -276, -108], "900 K": [-714, -516, -320, -130]}, "second": {"300 K": [-548, -355, -190, -41], "600 K": [-655, -457, -263, -75], "900 K": [-692, -494, -296, -99]}, "third": {"300 K": [-532, -339, -177, -58], "600 K": [-656, -459, -268, -98], "900 K": [-705, -508, -311, -124]}}, "conductivity_over_relaxation_time_1e18_per_ohm_m_s": {"300 K": [0.025, 0.24, 2.2, 14], "600 K": [0.017, 0.17, 1.6, 12], "900 K": [0.013, 0.13, 1.3, 10]}, "conductivity_over_relaxation_time_by_axis_1e18_per_ohm_m_s": {"best conducting": {"300 K": [0.033, 0.33, 2.9, 19], "600 K": [0.023, 0.23, 2.2, 17], "900 K": [0.019, 0.19, 1.8, 15]}, "second": {"300 K": [0.025, 0.24, 2.3, 15], "600 K": [0.018, 0.18, 1.7, 12], "900 K": [0.013, 0.13, 1.2, 9.1]}, "third": {"300 K": [0.016, 0.15, 1.3, 8.2], "600 K": [0.01, 0.1, 0.98, 7.1], "900 K": [0.0079, 0.079, 0.77, 6.1]}}, "undoped_seebeck_coefficient_microvolt_per_K": {"900 K": -696}, "undoped_seebeck_coefficient_with_scattering_by_density_of_states_microvolt_per_K": {"900 K": -847}, "undoped_seebeck_coefficient_by_axis_microvolt_per_K": {"best conducting": {"900 K": -862}, "second": {"900 K": -588}, "third": {"900 K": -537}}, "undoped_conductivity_over_relaxation_time_1e18_per_ohm_m_s": {"900 K": 0.00045}, "undoped_conductivity_over_relaxation_time_by_axis_1e18_per_ohm_m_s": {"best conducting": {"900 K": 0.00059}, "second": {"900 K": 0.00047}, "third": {"900 K": 0.0003}}, "undoped_carriers_of_each_sign_per_cm3": {"900 K": 2.9e+16}, "fermi_level_above_the_conduction_band_bottom_eV": {"300 K": [-0.09, -0.03, 0.04, 0.17], "600 K": [-0.26, -0.14, -0.02, 0.15], "900 K": [-0.46, -0.28, -0.1, 0.12]}, "conductivity_mass_in_electron_masses": {"300 K": [1.1, 1.2, 1.3, 2.0], "600 K": [1.6, 1.6, 1.7, 2.4], "900 K": [2.1, 2.2, 2.2, 2.8]}, "seebeck_mass_in_electron_masses": {"300 K": [1.4, 1.5, 1.8, 1.8], "600 K": [1.8, 1.8, 1.9, 1.7], "900 K": [1.7, 1.7, 1.7, 1.5]}, "highest_power_factor_over_relaxation_time_1e10_W_per_m_K2_s": {"300 K": 8.6, "600 K": 15, "900 K": 18}, "doping_at_that_power_factor_per_cm3": {"300 K": 3e+20, "600 K": 4e+20, "900 K": 4e+20}, "seebeck_coefficient_at_that_power_factor_microvolt_per_K": {"300 K": -132, "600 K": -172, "900 K": -186}, "gap_of_these_bands_eV": 1.58}, "ground_state": {"method": "r²SCAN+rVV10", "program": "dft", "energy_above_hull_meV_per_atom": 0, "magnetic_order": "none"}, "notes_on_the_results": {"notes": ["The bands have a gap of 1.58 eV, against a gap of 1.57 eV without spin–orbit coupling.", "The sums count the calculated bands' states within 1.2 eV of the band edges, with BoltzTraP2's limit on the Fermi function's argument (fd._FD_XMAX) set to 60. For the second set, our script finds the mean squared velocity at each energy in bins of 0.005 meV, on up to eight randomly shifted k-meshes.", "BoltzTraP2 interpolated the bands from 1,052 k-points that symmetry leaves distinct, and misses further points near the edges by about 1 meV. The crystal's lattice planes lie up to 12.0 Å apart, so each k-point near a band edge was put on a line of 16 across the zone, at right angles to those planes. As a check, the sums were repeated with lines of half as many, and with a Fourier series that is smoother from one line to the next, each time with other random shifts. That changes the given tables of Seebeck coefficients and conductivities by 1% or less, with a coefficient's size taken as at least 86 μV/K and at most 500.", "The undoped values hang on the gap, and the coefficient above all on the assumption that electrons and holes have the same relaxation time. At 900 K they hold only for a perfect crystal, since a real one's defects can outnumber so few carriers. At 300 and 600 K so few carriers cross the gap that they aren't given."]}, "run_times": {"this_property": ["r²SCAN single point (24 atoms, 18 k-points): 23 s on 4 vCPUs (AMD EPYC).", "r²SCAN single point (24 atoms, 60 k-points): 12 s on 16 vCPUs (AMD EPYC).", "r²SCAN single point with band energies (24 atoms, 18 k-points, bands at 66 k-points): 20 s on 16 vCPUs (AMD EPYC).", "r²SCAN single point with band energies (24 atoms, 18 k-points, bands at 5 k-points): 23 s on 4 vCPUs (AMD EPYC).", "r²SCAN+SOC single point with band energies, 3 runs (24 atoms, 18 k-points): from 22 s (bands at 5 k-points) to 88 s (bands at 109 k-points) on 16 vCPUs (Intel Xeon), summing to 2.3 min.", "r²SCAN+SOC single point with band energies, 6 runs (24 atoms, 18 k-points): from 2.4 min (bands at 159 k-points) to 11 min (bands at 160 k-points) on 16 vCPUs (Intel Xeon), summing to 38 min.", "BoltzTraP2, band interpolation and Boltzmann transport, 3 runs (24 atoms, 26 bands): from 16 s (532 irreducible k-points) to 35 s (1,052 irreducible k-points) on 4 vCPUs (AMD EPYC), summing to 74 s.", "Together these used 11 vCPU-hours."]}}